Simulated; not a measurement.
{"material": "amorphous SiO₂/largely crystalline HfO₂ with an oxide layer of 75% Nb and 25% Sn", "family": "dipole layers between amorphous silica and largely crystalline hafnia", "design": {"dopant": "Nb", "codopant": "Sn", "share": 25}, "added_cations_1e14_per_cm2": {"Nb": 5.44, "Sn": 1.81}, "method": "Learned potentials made this structure. NEP89 quenched the two films, and PET-MAD relaxed them, and then, with every mass set to 25 u, melted the middle of the stack at 5000 K, held it at 3200 K for 4.5 ps, cooled it to 1400 K in 9 ps and then to 100 K, and relaxed it. r²SCAN at 500 eV (PAW, Γ point, dipole correction) then relaxed it for up to 12 steps, towards 0.12 eV/Å. Atoms tagged 0 stayed where the potentials put them, and those tagged 2 moved as one body. The undoped stacks' and crystalline oxides' values were calculated beforehand in the DFT code, with the same PAW files. A threshold shift is the vacuum step of a blank, which is the same stack with a layer of HfO₂, less this stack's.", "check_against_measurements": "This method missed its check: for six elements, differences between mean shifts were 0.32 V off, where 0.25 was allowed and predicting no change gives 0.44. That supports a large change's direction, and not its size. The other quantities are unchecked. No measured shift was compared for Nb. No measured shift was compared for Sn.", "limits": "There is no silicon channel, gate metal or fixed charge, and the layer was put at the interface by hand. The potentials have no explicit long-range electrostatics. PET-MAD's energies favour large dipoles more than r²SCAN's do, so it probably exaggerates differences between layers. The slab's free faces can set its gap. The melt's height is fixed by an assumed volume for each oxide, which the added thickness mostly repeats.", "note": "This is one small glass. Its step scatters from glass to glass by 0.6 to 1.2 V, depending on the layer, so only the mean of many is a prediction. A state's shares are as the DFT code divides it among the atoms, and another division would give other shares.", "zero_of_the_shifts": "The blank only adds HfO₂ to HfO₂, which should shift nothing, yet its vacuum step lies 0.26 ± 0.05 V from that of the stack with no layer, for an unknown cause. So the zero of these shifts is unsure by about that much, and those from the blank were mostly more negative than the measured ones. This layer's mean shift is negative from the blank and positive from the stack with no layer, so the calculation doesn't show which way it moves a threshold.", "threshold_shift_of_all_cells_V": {"mean": -0.261, "standard_error": 0.077, "cells": 123, "mean_from_the_stack_with_no_layer": 0.012}, "r2SCAN": {"vacuum_step_hafnia_less_silica_eV": -1.636, "slab_gap_eV": 3.573, "highest_filled_state_shares": {"Si": 0.01, "O": 0.96, "Hf": 0.01, "Sn": 0.02, "Nb": 0.0}, "lowest_empty_state_shares": {"Si": 0.0, "O": 0.33, "Hf": 0.06, "Sn": 0.0, "Nb": 0.61}, "threshold_shift_V": 0.036, "largest_force_left_eV_per_angstrom": 0.072, "dopants": {"Nb": {"effective_coordination_number": 4.65, "oxygen_bond_angstrom": 1.913, "share_of_its_oxygens_on_Si": 0.32, "share_of_its_oxygens_on_Hf": 0.64}, "Sn": {"effective_coordination_number": 4.36, "oxygen_bond_angstrom": 1.976, "share_of_its_oxygens_on_Si": 0.75, "share_of_its_oxygens_on_Hf": 0.12}}, "Si_O_Si_bridges": 40, "oxygens_on_one_Si": 17, "O_O_bonds": 0}, "structure_from_the_learned_potentials": {"cell_angstrom": [10.5, 10.5, 30.0], "elements": "Si Si Si Si O Si O O O O O O O O Si O Si O O O O Si Si O Si O Si Si O Si O Si O O Si O O Si Si O Si O O O Si O Si O O O O O O O O Si O O O Si O O O O O O Si O O O Si O O O O Hf Hf Hf O O Hf O Hf O Hf O O Hf O O Hf Hf O O Hf Hf O O Hf Hf O O O O Hf O O Hf O Hf O O Hf O O O O O O O Hf O O O O Hf Hf O O O O O Hf Hf O O O O O O O O Hf Hf Sn Nb O O O O O O O O Nb Sn Nb O O Nb O O O Nb O O Nb O O O O", "tags": "101101010100101010011001100100000010100100011100110111110010110101011110122222222111122111122121111111221112212121212212111211212211122212122222111111111111111111111111111", "positions_angstrom": [[5.107, 10.11, 12.081], [0.029, 0.477, 6.462], [3.794, 2.187, 12.043], [1.382, 1.296, 10.151], [0.359, 4.674, 5.823], [9.209, 2.436, 11.147], [9.82, 3.483, 7.845], [9.386, 3.596, 12.253], [0.684, 6.24, 8.032], [2.635, 8.464, 10.131], [0.181, 1.954, 5.81], [3.672, 9.9, 8.114], [10.361, 7.693, 10.124], [10.15, 7.222, 5.834], [4.423, 4.014, 9.759], [7.643, 7.976, 5.912], [10.305, 6.236, 9.396], [6.54, 6.491, 7.71], [8.519, 3.264, 5.542], [8.774, 1.096, 11.921], [1.747, 7.069, 12.471], [5.299, 6.483, 8.722], [2.772, 0.63, 7.512], [3.558, 3.36, 13.237], [8.243, 10.08, 11.614], [7.267, 3.893, 7.764], [9.726, 9.904, 8.983], [3.087, 3.526, 14.863], [4.418, 3.445, 8.213], [9.18, 8.419, 6.338], [9.658, 9.838, 5.662], [4.358, 3.107, 6.643], [4.987, 6.878, 5.631], [2.139, 1.494, 8.741], [10.423, 4.816, 11.96], [1.559, 10.446, 6.67], [5.121, 7.951, 9.383], [0.732, 6.16, 6.402], [6.57, 6.749, 6.121], [4.555, 10.18, 10.566], [3.713, 6.039, 6.294], [9.44, 8.628, 7.957], [3.912, 6.239, 7.898], [4.732, 2.826, 10.863], [3.963, 9.094, 9.516], [1.22, 4.477, 12.824], [8.556, 4.02, 8.719], [9.779, 0.637, 7.906], [4.566, 0.976, 12.789], [9.508, 6.153, 12.199], [2.232, 6.563, 5.901], [0.134, 2.244, 10.398], [5.5, 5.254, 9.767], [7.492, 0.962, 16.884], [8.252, 3.053, 9.991], [5.865, 6.668, 20.6], [7.074, 5.351, 5.471], [8.817, 5.601, 9.042], [9.487, 9.547, 16.146], [9.993, 3.36, 6.233], [0.39, 5.098, 10.426], [2.423, 1.554, 11.375], [3.708, 4.437, 5.946], [0.601, 10.255, 10.021], [3.584, 1.677, 6.554], [1.022, 9.661, 13.115], [7.146, 3.866, 6.139], [3.06, 4.648, 10.38], [8.952, 8.862, 12.416], [8.483, 9.941, 10.002], [5.181, 7.409, 13.483], [5.812, 2.971, 5.909], [0.718, 7.863, 20.468], [0.703, 6.7, 24.476], [7.706, 6.7, 24.469], [4.206, 0.081, 22.998], [5.955, 2.746, 24.099], [7.706, 0.083, 23.0], [5.956, 4.216, 22.706], [9.458, 6.745, 22.513], [9.455, 2.745, 24.106], [2.585, 5.038, 15.189], [4.56, 9.564, 19.31], [4.149, 2.814, 20.482], [1.091, 9.34, 19.136], [5.957, 6.744, 22.513], [9.456, 4.217, 22.715], [2.42, 6.56, 20.299], [0.782, 2.74, 20.576], [0.903, 8.207, 17.486], [0.776, 9.205, 15.009], [7.706, 5.331, 22.996], [7.702, 3.893, 24.526], [0.717, 5.389, 20.862], [0.706, 5.333, 23.002], [5.758, 1.875, 16.927], [5.692, 8.23, 20.28], [9.913, 10.479, 18.758], [9.406, 0.926, 16.979], [2.575, 1.673, 20.373], [9.535, 2.552, 15.675], [1.142, 0.339, 16.32], [2.452, 1.497, 22.516], [2.454, 9.469, 22.715], [0.549, 3.984, 19.07], [2.624, 0.234, 18.826], [4.12, 0.636, 16.598], [0.704, 0.083, 23.002], [5.957, 1.494, 22.516], [9.403, 7.584, 16.956], [2.452, 6.748, 22.518], [7.442, 5.956, 20.833], [4.206, 5.332, 22.997], [4.215, 0.26, 20.933], [4.207, 6.698, 24.472], [7.523, 3.271, 20.452], [9.455, 9.468, 22.71], [4.206, 3.891, 24.524], [9.637, 2.475, 18.549], [5.956, 9.466, 22.709], [5.952, 1.906, 20.389], [7.942, 4.55, 17.188], [7.728, 0.602, 20.823], [0.705, 1.451, 24.477], [6.779, 7.387, 13.168], [9.554, 1.329, 20.304], [2.455, 2.745, 24.102], [1.922, 2.432, 15.154], [7.704, 9.142, 24.526], [0.702, 9.143, 24.527], [8.997, 7.753, 18.886], [6.068, 3.223, 18.422], [9.545, 6.688, 20.409], [2.454, 7.996, 24.103], [4.206, 9.14, 24.526], [0.706, 3.894, 24.529], [6.662, 2.984, 15.323], [7.706, 1.451, 24.476], [6.104, 6.057, 18.89], [4.205, 1.449, 24.471], [2.456, 4.218, 22.713], [9.455, 1.496, 22.519], [5.956, 7.994, 24.099], [9.454, 7.995, 24.099], [2.804, 5.479, 12.16], [8.616, 7.122, 13.462], [9.284, 5.03, 19.265], [3.825, 6.422, 17.253], [5.57, 0.774, 18.78], [2.139, 7.78, 15.337], [5.356, 8.816, 17.562], [9.896, 7.647, 14.724], [5.088, 7.375, 15.099], [0.138, 5.898, 16.662], [2.538, 1.555, 16.774], [1.134, 8.57, 11.422], [8.236, 3.861, 15.491], [4.366, 5.912, 20.84], [4.093, 3.053, 16.067], [5.585, 7.178, 16.913], [8.324, 5.403, 14.393], [1.851, 5.559, 18.617], [6.701, 10.09, 12.025], [7.35, 4.536, 19.035], [2.98, 8.264, 19.457], [7.456, 7.149, 16.546], [2.021, 6.351, 16.527], [0.762, 0.2, 20.867], [4.532, 6.103, 12.817], [2.049, 2.686, 18.256], [4.584, 8.81, 12.897]]}, "structure_after_r2SCAN": {"cell_angstrom": [10.5, 10.5, 30.0], "elements": "Si Si Si Si O Si O O O O O O O O Si O Si O O O O Si Si O Si O Si Si O Si O Si O O Si O O Si Si O Si O O O Si O Si O O O O O O O O Si O O O Si O O O O O O Si O O O Si O O O O Hf Hf Hf O O Hf O Hf O Hf O O Hf O O Hf Hf O O Hf Hf O O Hf Hf O O O O Hf O O Hf O Hf O O Hf O O O O O O O Hf O O O O Hf Hf O O O O O Hf Hf O O O O O O O O Hf Hf Sn Nb O O O O O O O O Nb Sn Nb O O Nb O O O Nb O O Nb O O O O", "tags": "101101010100101010011001100100000010100100011100110111110010110101011110122222222111122111122121111111221112212121212212111211212211122212122222111111111111111111111111111", "positions_angstrom": [[5.147, 10.122, 12.023], [0.029, 0.477, 6.462], [3.827, 2.154, 11.954], [1.383, 1.278, 10.141], [0.359, 4.674, 5.823], [9.218, 2.439, 11.136], [9.82, 3.483, 7.845], [9.358, 3.619, 12.228], [0.684, 6.24, 8.032], [2.71, 8.486, 10.142], [0.181, 1.954, 5.81], [3.672, 9.9, 8.114], [10.382, 7.698, 10.076], [10.15, 7.222, 5.834], [4.435, 4.007, 9.738], [7.643, 7.976, 5.912], [10.305, 6.228, 9.381], [6.54, 6.491, 7.71], [8.519, 3.264, 5.542], [8.792, 1.114, 11.93], [1.715, 7.002, 12.373], [5.299, 6.483, 8.722], [2.772, 0.63, 7.512], [3.582, 3.366, 13.089], [8.264, 10.109, 11.598], [7.267, 3.893, 7.764], [9.726, 9.904, 8.983], [3.096, 3.53, 14.688], [4.418, 3.445, 8.213], [9.18, 8.419, 6.338], [9.658, 9.838, 5.662], [4.358, 3.107, 6.643], [4.987, 6.878, 5.631], [2.139, 1.494, 8.741], [10.416, 4.818, 11.901], [1.559, 10.446, 6.67], [5.158, 7.959, 9.37], [0.732, 6.16, 6.402], [6.57, 6.749, 6.121], [4.657, 10.227, 10.492], [3.713, 6.039, 6.294], [9.44, 8.628, 7.957], [3.912, 6.239, 7.898], [4.773, 2.792, 10.794], [4.02, 9.115, 9.501], [1.195, 4.443, 12.77], [8.556, 4.02, 8.719], [9.779, 0.637, 7.906], [4.589, 0.969, 12.749], [9.502, 6.17, 12.039], [2.232, 6.563, 5.901], [0.152, 2.24, 10.418], [5.499, 5.254, 9.762], [7.523, 0.931, 16.531], [8.26, 3.037, 9.978], [5.914, 6.715, 20.241], [7.074, 5.351, 5.471], [8.817, 5.601, 9.042], [9.506, 9.516, 15.872], [9.993, 3.36, 6.233], [0.406, 5.064, 10.371], [2.451, 1.503, 11.339], [3.708, 4.437, 5.946], [0.602, 10.246, 9.992], [3.584, 1.677, 6.554], [1.105, 9.688, 12.971], [7.146, 3.866, 6.139], [3.045, 4.592, 10.325], [9.008, 8.897, 12.36], [8.472, 9.977, 9.985], [5.217, 7.365, 13.231], [5.812, 2.971, 5.909], [0.752, 7.923, 20.098], [0.743, 6.774, 24.102], [7.747, 6.773, 24.095], [4.246, 0.155, 22.624], [5.996, 2.819, 23.725], [7.746, 0.156, 22.626], [5.996, 4.29, 22.332], [9.498, 6.818, 22.139], [9.495, 2.819, 23.732], [2.672, 5.067, 14.94], [4.602, 9.597, 18.938], [4.203, 2.858, 20.147], [1.111, 9.401, 18.782], [5.997, 6.817, 22.139], [9.496, 4.29, 22.341], [2.462, 6.635, 19.955], [0.796, 2.816, 20.224], [0.948, 8.223, 17.134], [0.85, 9.173, 14.84], [7.746, 5.404, 22.622], [7.742, 3.967, 24.152], [0.748, 5.458, 20.496], [0.746, 5.406, 22.628], [5.794, 1.845, 16.585], [5.747, 8.272, 19.897], [9.92, 10.512, 18.439], [9.436, 0.913, 16.625], [2.609, 1.75, 20.01], [9.535, 2.49, 15.282], [1.156, 0.342, 16.084], [2.492, 1.57, 22.142], [2.495, 9.543, 22.341], [0.589, 4.047, 18.699], [2.659, 0.293, 18.448], [4.155, 0.603, 16.247], [0.744, 0.157, 22.628], [5.998, 1.567, 22.142], [9.44, 7.525, 16.65], [2.492, 6.821, 22.144], [7.475, 5.996, 20.472], [4.246, 5.405, 22.623], [4.243, 0.302, 20.554], [4.248, 6.772, 24.098], [7.594, 3.316, 20.107], [9.495, 9.541, 22.336], [4.247, 3.964, 24.15], [9.689, 2.513, 18.173], [5.997, 9.539, 22.335], [6.004, 1.954, 20.024], [7.999, 4.498, 16.827], [7.766, 0.658, 20.457], [0.745, 1.524, 24.103], [6.804, 7.364, 12.884], [9.594, 1.393, 19.933], [2.496, 2.818, 23.728], [1.92, 2.454, 14.966], [7.744, 9.215, 24.152], [0.743, 9.216, 24.153], [9.021, 7.814, 18.559], [6.137, 3.222, 18.074], [9.58, 6.74, 20.054], [2.494, 8.069, 23.729], [4.246, 9.214, 24.152], [0.746, 3.967, 24.155], [6.64, 2.943, 14.957], [7.746, 1.524, 24.102], [6.168, 6.078, 18.526], [4.245, 1.522, 24.097], [2.496, 4.291, 22.339], [9.495, 1.57, 22.145], [5.996, 8.067, 23.725], [9.495, 8.068, 23.725], [2.784, 5.422, 12.094], [8.626, 7.134, 13.308], [9.32, 5.09, 18.897], [3.894, 6.436, 17.013], [5.609, 0.804, 18.429], [2.275, 7.792, 15.087], [5.381, 8.834, 17.198], [10.011, 7.58, 14.521], [5.14, 7.265, 14.837], [0.233, 5.84, 16.454], [2.59, 1.527, 16.54], [1.174, 8.546, 11.353], [8.233, 3.788, 15.122], [4.418, 5.972, 20.468], [4.105, 3.051, 15.876], [5.646, 7.168, 16.64], [8.325, 5.411, 14.17], [1.945, 5.589, 18.315], [6.738, 10.116, 12.055], [7.407, 4.545, 18.67], [3.007, 8.335, 19.109], [7.515, 7.165, 16.189], [2.098, 6.383, 16.277], [0.827, 0.266, 20.493], [4.554, 6.082, 12.549], [2.123, 2.734, 17.983], [4.592, 8.791, 12.75]]}, "run_times": ["melt and quench of 2 cells with the learned potential PET-MAD, 64 runs (171 atoms): 3,361 to 6,929 s each on 4 vCPUs (AMD EPYC, Intel Xeon).", "r²SCAN relaxation, 128 runs (171 atoms): 155 to 892 s each on 16 vCPUs (AMD EPYC, Intel Xeon).", "HSE06 single point, 4 runs (171 atoms): 633 to 824 s each on 16 vCPUs (AMD EPYC, Intel Xeon)."]}